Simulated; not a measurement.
{"formula": "AgAlTeS", "space_group": "Cc", "property": "surface energy and band edges", "of": {"face": "(1 1 -1)", "terminations": ["Ag, with S at 0.34 Å beneath it as cut", "Te, with Al at 0.52 Å beneath it as cut"]}, "method": {"name": "r²SCAN+rVV10 on a slab, with HSE06 for the band edges that are marked so", "program": "dft", "known_error": "In our tests on ten faces, ionisation energies were on average 0.4 eV off in HSE06 and 0.8 in r²SCAN, and up to 1.1 and 1.7 too low (MgO), and seven faces' affinities 0.3 and 0.4 eV off on average, and up to 0.9 and 1.2; the surface energy is untested."}, "notes": ["The cut breaks 7.8 Ag–Te (2.79 to 2.81 Å) and 2.6 Al–S (2.28 Å) bonds per nm², for the two new faces together.", "The slab's two sides differ, so its energy and stress are their means, and any pair of numbers is in the order of the terminations.", "The slab is bare and stoichiometric. A learned potential (PET-OMat) chose its cut and starting positions, from which r²SCAN+rVV10 relaxed it, with its middle held. A reconstruction may have been missed.", "The values leave out spin–orbit coupling.", "The remaining notes are on the crystal's structure and ground state.", "r²SCAN+rVV10 puts Cu's and Ag's filled d levels too high, so such a compound's gap is typically 0.6 to 1.1 eV too narrow, and can close."], "caution": "Some of these results are doubtful; see the notes after them.", "values": {"mean_surface_energy_J_per_m2": 0.54, "ionisation_energy_eV": [5.65, 5.8], "electron_affinity_eV": [3.71, 3.86], "ionisation_energy_hse06_eV": [5.97, 6.12], "electron_affinity_hse06_eV": [3.54, 3.69], "mean_tensile_surface_stress_averaged_over_directions_N_per_m": 0.1, "outer_atoms_move_out_from_slab_middle_A": [{"Ag": -0.85}, {"Te": -0.01}]}, "structure": {"cell": {"a": 8.503, "b": 8.535, "c": 6.848, "beta": 125.71}, "sites": [["Ag", "4a", 0, 0.1505, 0], ["Al", "4a", 0.0387, 0.3913, 0.498], ["Te", "4a", 0.1625, 0.1333, 0.746], ["S", "4a", 0.1348, 0.3997, 0.2505]], "relaxed_in": "r²SCAN+rVV10", "starting_structure": "a calculated one from the Open Quantum Materials Database", "slab": {"atoms": 32, "thickness_A": 20.9, "surface_cell": {"a": 6.02, "b": 7.01, "gamma": 113.9}}}, "ground_state": {"method": "r²SCAN+rVV10", "program": "dft", "energy_above_hull_meV_per_atom": 61, "magnetic_order": "none"}, "notes_on_the_results": {"notes": ["Relaxing moves Ag atoms by up to 1.0 Å, so the values are of a face that has rearranged, and may no longer end as it was cut.", "Another cut of this face gives 0.56 J/m², as the mean of its two sides."]}, "run_times": {"this_property": ["The learned potential PET-OMat, first guess at the structure, which DFT may not use (8 atoms): 9 s on 4 vCPUs (AMD EPYC).", "The learned potential PET-OMat, screening and relaxations of candidate slabs, 3 runs (at most 128 atoms): from 68 s (1 face) to 5.5 min (13 faces) on 16 vCPUs (AMD EPYC), summing to 8.1 min.", "r²SCAN+rVV10 relaxation in a fixed cell, 10 runs (9 k-points, cell with vacuum): from 19 s (24 atoms, 5 steps) to 47 s (32 atoms, 6 steps) on 16 vCPUs (AMD EPYC), summing to 4.7 min.", "r²SCAN+rVV10 single point, 9 runs: from 10 s (8 atoms, 54 k-points) to 33 s (24 atoms, 9 k-points, cell with vacuum) on 4 vCPUs (AMD EPYC), summing to 2.9 min.", "r²SCAN+rVV10 single point, 13 runs (cell with vacuum): from 14 s (24 atoms, 12 k-points) to 24 s (32 atoms, 12 k-points) on 16 vCPUs (AMD EPYC), summing to 4.2 min.", "r²SCAN+rVV10 single point with band energies, 5 runs (bands at 20 k-points, cell with vacuum): from 43 s to 86 s (both of those: 32 atoms, 12 k-points) on 16 vCPUs, summing to 4.8 min.", "r²SCAN+rVV10 single point with band energies, 2 runs (8 atoms, bands at 1 k-point): 7 s (36 k-points) and 11 s (48 k-points) on 4 vCPUs (AMD EPYC).", "HSE06 single point with band energies (8 atoms, 48 k-points, bands at 2 k-points): 21 s on 16 vCPUs (AMD EPYC).", "HSE06 single point, 5 runs (24 atoms, 4 k-points, cell with vacuum): 25 to 40 s each on 16 vCPUs (AMD EPYC), summing to 2.5 min.", "Together these used 6.8 vCPU-hours.", "These runs were for 5 cuts of its faces together."]}}